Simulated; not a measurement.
{"material": "amorphous Y₀.₆Er₀.₄O₁.₅ on SiGe", "family": "amorphous insulators on silicon, germanium and other cubic channels", "design": {"channel": "SiGe", "host": "Y", "guest": "Er", "share": 0.4, "nitrogen": 0}, "what": "one cell of amorphous Y₀.₆Er₀.₄O₁.₅", "formula": "Er16Y24O60", "method": "Quenched from the melt with the learned potential PET-MAD, which also gave the vibrations, and relaxed with its cell in r²SCAN (our DFT code). The gap with vibrations is from one snapshot, so its difference from the gap at rest is noisy. A gap is at Γ. It passes over one filled level for every 20 anions, and up to as many empty ones that are spread over fewer than ten atoms. The optical permittivity is from r²SCAN in VASP.", "check_against_measurements": {"summary": "This method failed its check, against internal photoemission from one group on 12 channels and photoemission from seven groups on silicon. Between channels, a change in the insulator's conduction edge over the channel's valence edge was 0.68 eV off (root mean square), where 0.5 was allowed and predicting no change gives 0.70. A change of insulator was 0.69 eV off for electrons, against 0.64, and 0.87 for holes, against 0.92. Without silica, both were about twice as far off as predicting no change. Against internal photoemission, the conduction edges of insulators other than silica lay 0.5 eV too low on silicon, on average, and 0.5 eV too high on germanium. Barriers for holes were 0.7 eV too high on average, and Al₂O₃'s and HfO₂'s on silicon 0.9 to 2.3 eV too high. Nine of the alloy channels weren't compared, SiGe among them. The channel's gap, which the barrier for electrons subtracts, is unchecked, as are the density, the permittivity and the bonds.", "properties": {}}, "known_limit": "Where our DFT code holds a lanthanide's 4f shell in the core, it uses pslibrary's PAW files with an added f projector. That projector was set by agreement with VASP, so a repeat in VASP isn't wholly independent.", "caveats": ["The learned potential treated Er as Y. DFT has Er with its 4f shell in the core, so the edges leave out any 4f levels.", "By our own rule, a cell is partly crystallised if its cations' strongest Bragg peak is over half a perfect crystal's. Glassy ones have 0.15 to 0.4 of it, and some lie between.", "The hybrid's gaps of these glasses can miss those of real films by about 2 eV either way. Silica's is 9.9 eV against a measured 8.9 (Afanas'ev and Stesmans, 2000)."], "quench_ps": 13.8, "partly_crystallised": false, "density_g_cm3": 6.421, "optical_permittivity_zz": 3.76, "gap_ev": {"r2scan": 3.94, "hse06": 4.897, "dielectric_dependent_pbe0": 5.769, "dielectric_dependent_pbe0_with_vibrations": 5.697}, "cations": {"Er": {"anions_around": 5.938, "median_bond_angstrom": 2.246}, "Y": {"anions_around": 6.0, "median_bond_angstrom": 2.278}}, "largest_force_left_ev_angstrom": 0.052, "structure_from_learned_potential": {"lattice_angstrom": [[11.512, 0.0, 0.0], [0.0, 11.512, 0.0], [0.0, 0.0, 11.512]], "sites_fractional": [["O", 0.9922, 0.2788, 0.8807], ["Er", 0.9519, 0.377, 0.7145], ["Y", 0.2388, 0.8987, 0.6491], ["O", 0.7863, 0.0292, 0.8591], ["Er", 0.4925, 0.8984, 0.4885], ["O", 0.353, 0.2481, 0.4659], ["Y", 0.4271, 0.0044, 0.9149], ["Er", 0.2944, 0.4266, 0.824], ["O", 0.3596, 0.3847, 0.2122], ["Y", 0.9643, 0.6969, 0.5586], ["Y", 0.9411, 0.9088, 0.8264], ["O", 0.962, 0.509, 0.5769], ["O", 0.1293, 0.7296, 0.662], ["O", 0.144, 0.3421, 0.1241], ["O", 0.5056, 0.9267, 0.0768], ["Y", 0.0116, 0.0721, 0.527], ["O", 0.1103, 0.4903, 0.842], ["O", 0.3451, 0.7871, 0.5313], ["Y", 0.8436, 0.9607, 0.2555], ["O", 0.5689, 0.613, 0.8533], ["O", 0.4989, 0.6819, 0.1134], ["Er", 0.5727, 0.0825, 0.2148], ["O", 0.1844, 0.102, 0.2031], ["O", 0.746, 0.0637, 0.1156], ["O", 0.3643, 0.0262, 0.5819], ["O", 0.6887, 0.998, 0.3716], ["O", 0.0571, 0.7938, 0.9428], ["O", 0.0462, 0.5739, 0.156], ["O", 0.9072, 0.1208, 0.3496], ["Y", 0.5165, 0.5311, 0.6778], ["Y", 0.1731, 0.6775, 0.8481], ["Y", 0.7184, 0.4832, 0.8835], ["O", 0.8102, 0.7896, 0.9175], ["O", 0.2364, 0.8361, 0.1897], ["O", 0.4765, 0.1548, 0.0619], ["O", 0.931, 0.8714, 0.4234], ["Y", 0.2795, 0.0803, 0.3919], ["O", 0.3163, 0.5925, 0.9538], ["Er", 0.6946, 0.751, 0.7624], ["Y", 0.6927, 0.9116, 0.0025], ["O", 0.0799, 0.0002, 0.707], ["O", 0.7213, 0.5601, 0.7016], ["O", 0.6204, 0.8288, 0.6069], ["Y", 0.5397, 0.2713, 0.9235], ["Er", 0.0353, 0.2333, 0.2574], ["O", 0.0455, 0.2406, 0.6362], ["Y", 0.2504, 0.6327, 0.5352], ["Y", 0.1991, 0.487, 0.2483], ["Er", 0.1368, 0.9484, 0.059], ["O", 0.5687, 0.4631, 0.5139], ["Y", 0.9386, 0.5329, 0.3268], ["Y", 0.1821, 0.3302, 0.5163], ["O", 0.3284, 0.5653, 0.6951], ["Er", 0.4332, 0.1977, 0.6402], ["O", 0.8279, 0.0651, 0.587], ["O", 0.2603, 0.2708, 0.7151], ["Y", 0.0161, 0.4285, 0.011], ["Y", 0.6644, 0.6676, 0.2694], ["O", 0.5226, 0.1228, 0.8033], ["O", 0.8156, 0.3803, 0.3699], ["O", 0.6126, 0.2486, 0.2992], ["O", 0.2934, 0.4831, 0.4274], ["Y", 0.7258, 0.384, 0.1982], ["Er", 0.9063, 0.7023, 0.0657], ["O", 0.1259, 0.1837, 0.4238], ["O", 0.2551, 0.092, 0.9479], ["Er", 0.4676, 0.3838, 0.3746], ["O", 0.0102, 0.0472, 0.9522], ["Y", 0.1009, 0.8302, 0.3262], ["Er", 0.7584, 0.4775, 0.5307], ["Y", 0.7457, 0.1951, 0.4418], ["Er", 0.4594, 0.4956, 0.0918], ["Er", 0.4212, 0.8275, 0.2138], ["Er", 0.1231, 0.1565, 0.8103], ["O", 0.6183, 0.4128, 0.0319], ["O", 0.7568, 0.8066, 0.16], ["O", 0.159, 0.9494, 0.4659], ["O", 0.809, 0.5624, 0.189], ["Er", 0.7146, 0.1536, 0.7191], ["O", 0.0771, 0.3967, 0.352], ["O", 0.3086, 0.8453, 0.8447], ["Y", 0.7713, 0.9003, 0.5222], ["O", 0.735, 0.2829, 0.869], ["O", 0.8616, 0.8101, 0.6733], ["O", 0.8777, 0.5435, 0.946], ["O", 0.8949, 0.3008, 0.1202], ["Er", 0.4484, 0.7298, 0.9336], ["O", 0.4901, 0.3687, 0.7584], ["O", 0.4339, 0.997, 0.3182], ["O", 0.7959, 0.3096, 0.622], ["O", 0.6016, 0.1614, 0.5655], ["Y", 0.86, 0.1686, 0.9786], ["O", 0.5321, 0.771, 0.3542], ["O", 0.9956, 0.8781, 0.1729], ["Y", 0.2949, 0.2262, 0.0941], ["O", 0.5751, 0.4966, 0.2558], ["O", 0.0927, 0.6579, 0.4063], ["O", 0.5697, 0.8622, 0.8637], ["O", 0.3753, 0.3541, 0.9745], ["O", 0.8081, 0.6435, 0.4298]]}, "structure_after_r2scan": {"lattice_angstrom": [[11.636, -0.104, -0.174], [-0.104, 11.439, 0.069], [-0.174, 0.069, 11.214]], "sites_fractional": [["O", 0.9889, 0.2778, 0.876], ["Er", 0.9612, 0.3777, 0.7079], ["Y", 0.2372, 0.8993, 0.6521], ["O", 0.7863, 0.0275, 0.8583], ["Er", 0.4863, 0.8951, 0.4925], ["O", 0.3586, 0.2473, 0.4636], ["Y", 0.4256, 0.0021, 0.918], ["Er", 0.2939, 0.4273, 0.8219], ["O", 0.3612, 0.3871, 0.2099], ["Y", 0.9599, 0.703, 0.5594], ["Y", 0.9388, 0.91, 0.8284], ["O", 0.9555, 0.5128, 0.5699], ["O", 0.1287, 0.7295, 0.6651], ["O", 0.1461, 0.3397, 0.1209], ["O", 0.5103, 0.926, 0.0828], ["Y", 0.0115, 0.0709, 0.5239], ["O", 0.1125, 0.4856, 0.8355], ["O", 0.3401, 0.787, 0.528], ["Y", 0.8461, 0.9629, 0.2553], ["O", 0.5678, 0.6111, 0.8512], ["O", 0.493, 0.6824, 0.1139], ["Er", 0.5742, 0.078, 0.2172], ["O", 0.1811, 0.0996, 0.201], ["O", 0.7429, 0.0662, 0.1157], ["O", 0.3674, 0.0246, 0.5843], ["O", 0.6925, 0.0044, 0.3683], ["O", 0.0562, 0.7948, 0.9453], ["O", 0.0471, 0.5734, 0.1528], ["O", 0.9106, 0.1262, 0.3482], ["Y", 0.5131, 0.5324, 0.67], ["Y", 0.1715, 0.6778, 0.856], ["Y", 0.7191, 0.4769, 0.8746], ["O", 0.8086, 0.7891, 0.9201], ["O", 0.2387, 0.8385, 0.1944], ["O", 0.4716, 0.1511, 0.0642], ["O", 0.9306, 0.877, 0.4293], ["Y", 0.2819, 0.0771, 0.3914], ["O", 0.3175, 0.5873, 0.9553], ["Er", 0.6922, 0.7502, 0.7649], ["Y", 0.6924, 0.9111, 0.0027], ["O", 0.0816, 0.0005, 0.7092], ["O", 0.7143, 0.5684, 0.6969], ["O", 0.6183, 0.8345, 0.6102], ["Y", 0.5377, 0.2695, 0.9254], ["Er", 0.0413, 0.2317, 0.2549], ["O", 0.0474, 0.2423, 0.6321], ["Y", 0.2433, 0.6322, 0.5353], ["Y", 0.2012, 0.4864, 0.2438], ["Er", 0.1366, 0.9505, 0.0597], ["O", 0.5714, 0.4629, 0.5089], ["Y", 0.9412, 0.5276, 0.3336], ["Y", 0.1923, 0.3268, 0.5172], ["O", 0.3293, 0.5642, 0.6943], ["Er", 0.4373, 0.1972, 0.6407], ["O", 0.8274, 0.0704, 0.5902], ["O", 0.2628, 0.268, 0.7144], ["Y", 0.0146, 0.4284, 0.0083], ["Y", 0.6668, 0.668, 0.2723], ["O", 0.5241, 0.1196, 0.8041], ["O", 0.8109, 0.3813, 0.3751], ["O", 0.6099, 0.2487, 0.2958], ["O", 0.2954, 0.4852, 0.4271], ["Y", 0.726, 0.3855, 0.1948], ["Er", 0.9039, 0.6994, 0.068], ["O", 0.1325, 0.1807, 0.4225], ["O", 0.253, 0.0865, 0.9464], ["Er", 0.4741, 0.3779, 0.3699], ["O", 0.0114, 0.0505, 0.9529], ["Y", 0.1015, 0.8313, 0.3258], ["Er", 0.7556, 0.4811, 0.533], ["Y", 0.7473, 0.1979, 0.4419], ["Er", 0.461, 0.4949, 0.0885], ["Er", 0.4224, 0.8259, 0.215], ["Er", 0.1206, 0.1571, 0.8109], ["O", 0.6162, 0.4183, 0.027], ["O", 0.7601, 0.8062, 0.1628], ["O", 0.1581, 0.9496, 0.4682], ["O", 0.8108, 0.5645, 0.1889], ["Er", 0.7136, 0.1555, 0.7221], ["O", 0.0793, 0.3943, 0.351], ["O", 0.3089, 0.8392, 0.8484], ["Y", 0.767, 0.9039, 0.5235], ["O", 0.729, 0.2764, 0.8779], ["O", 0.8568, 0.8088, 0.6756], ["O", 0.8769, 0.5436, 0.9417], ["O", 0.8986, 0.304, 0.1226], ["Er", 0.4501, 0.7244, 0.9292], ["O", 0.4896, 0.3678, 0.7542], ["O", 0.4353, 0.9946, 0.3198], ["O", 0.7955, 0.3177, 0.6351], ["O", 0.6017, 0.1691, 0.5656], ["Y", 0.8608, 0.1683, 0.9807], ["O", 0.5368, 0.774, 0.3571], ["O", 0.9952, 0.8811, 0.1718], ["Y", 0.2963, 0.225, 0.094], ["O", 0.5779, 0.4948, 0.2523], ["O", 0.086, 0.6596, 0.4075], ["O", 0.5672, 0.8589, 0.8636], ["O", 0.3764, 0.3519, 0.9725], ["O", 0.8045, 0.6449, 0.4297]]}, "run_times": ["r²SCAN and HSE06 on the channel's crystal in our DFT code (8 atoms): 40 s on 16 vCPUs (AMD EPYC).", "melt, quench and vibrations of the glass with PET-MAD, 6 runs (100 atoms): 2,174 to 2,250 s each on 4 vCPUs (AMD EPYC).", "r²SCAN relaxation of the glass in our DFT code, 6 runs (100 atoms): 109 to 441 s each on 16 vCPUs (AMD EPYC, Intel Xeon).", "levels of the glass in our DFT code, once with HSE06 and twice with dielectric-dependent PBE0, 6 runs (100 atoms): 219 to 550 s each on 16 vCPUs (AMD EPYC, Intel Xeon).", "melt and quench of the insulator on the channel with PET-MAD, 10 runs (219 atoms): 588 to 1,283 s each on 16 vCPUs (AMD EPYC, Intel Xeon).", "r²SCAN relaxation of the stack in our DFT code, 10 runs (219 atoms): 233 to 487 s each on 16 vCPUs (AMD EPYC, Intel Xeon)."]}